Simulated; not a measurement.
{"formula": "In3Sn", "space_group": "I4/mmm", "property": "optical response and colour of a metal", "method": {"name": "r²SCAN", "program": "dft", "known_error": "In our tests on 21 metals, its reflectance near 633 nm missed the measured one by 4 percentage points in the median, but by 19 to 28 in copper, TiN and AuAl₂, and in an earlier test by 38 in VN."}, "notes": ["The spectrum is that of independent particles, without local fields or spin–orbit coupling. The free electrons' damping isn't calculated, but taken as 0.1 eV. The transitions between bands are smeared by 0.1 eV, and their lifetimes, which would smooth peaks and dips, are left out.", "A reflectance is a flat surface's at normal incidence, and the colour is that of its mirror reflection in daylight. They and ε are means over polarisations. The film is free-standing and has that mean ε, and the sunlight is AM1.5G. The sphere is far smaller than the wavelength, and a value for a range is a mean over photon energy.", "The lowest plasmon is taken as the first energy at which ε₁ rises through zero with an ε₂ under 2, or under 5 if that zero is sharp. The strongest peak of energy loss can lie far higher. Over 8 eV ε₁ often grazes zero, so the plasmon can be many eV wide, and another zero could have counted. Its energy hasn't been tested against measurement.", "The remaining notes are on the crystal's structure and ground state.", "r²SCAN puts grey tin, the reference for Sn, about 0.1 eV per atom too far below white tin, the metal (against the real difference in Mehl et al., arXiv:2010.07168). So a metal's formation energy can be about 0.1 eV too high for each Sn atom, as our fit to measured intermetallics also finds, with a wide scatter. That changes its energy above the hull only where elemental Sn is a competing phase."], "values": {"unscreened_plasma_energy_of_free_electrons_eV": 9.69, "least_unscreened_plasma_energy_over_polarisations_eV": 9.42, "polarisation_of_plasmon_and_onset": "none, as they are those of the mean ε", "lowest_plasmon_eV": 11.53, "interband_onset_eV": null, "reflectance_percent": {"450 nm": 88, "550 nm": 88, "633 nm": 88, "650 nm": 87}, "permittivity_at_633_nm": {"ε1": -42, "ε2": 21}, "interband_ε2": {"0.5 eV": 130, "0.75 eV": 55, "1 eV": 29, "1.25 eV": 26, "1.5 eV": 33, "2 eV": 18, "3 eV": 5.6, "5 eV": 1.2}, "plasmonic_quality_−ε1/ε2_at_633_nm": 2.0, "colour_CIELAB": {"L*": 95, "a*": 0, "b*": 0, "C*": 0}, "sunlight_absorbed_by_an_opaque_piece_percent": 11, "daylight_through_a_10_nm_film_percent": 13, "width_of_hyperbolic_range_eV": 0.0, "absorption_of_a_small_sphere_in_water_um2_per_um3": {"400 to 700 nm": 4.2, "700 to 1350 nm": 1.3}, "mean_interband_ε2_from_800_to_2500_nm": 44}, "structure": {"cell": {"a": 4.702, "c": 9.628}, "sites": [["In", "2a", 0, 0, 0], ["In", "4d", 0, 0.5, 0.25], ["Sn", "2b", 0, 0, 0.5]], "relaxed_in": "r²SCAN", "starting_structure": "a calculated one from the Alexandria database"}, "ground_state": {"method": "r²SCAN", "program": "dft", "energy_above_hull_meV_per_atom": 76, "magnetic_order": "none"}, "notes_on_the_results": {"notes": ["The free electrons' plasma energy is 9.69 eV (9.4 across c and 10.2 along c). With the transitions between bands, the lowest plasmon lies at 11.53 eV, where the mean ε₁ rises through zero and ε₂, with the free electrons' part, is 0.09.", "Up to 8 eV, the mean ε₂ of the transitions between bands has a local peak of 35 at 1.6 eV. It is already over 1 at 0.3 eV, the lowest energy that is looked at, so no onset is given. A clear window, in which it stays under 1 just above the plasmon, is looked for only where the plasmon lies under 5 eV.", "The absorption of a small sphere of it in water has no strong, clear peak between 0.5 and 5 eV, but rises to 65 μm² per μm³ by 5 eV. The sphere's plasmon needs ε₁ near −3.5 and a small ε₂."]}, "run_times": {"this_property": ["r²SCAN single point with independent-particle optics (4 atoms, 600 k-points, 59 bands, k·p interpolation between the k-points): 59 s on 4 vCPUs (Intel Xeon)."]}}